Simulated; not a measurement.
{"material": "amorphous Zn₅₈In₂₃Sn₁₉ oxide", "nominal_atomic_percent": {"In": 9.98, "O": 56.62, "Sn": 8.24, "Zn": 25.16}, "how_its_cells_were_made": "The learned potential PET-MAD-S 1.6 cooled 6 melts of about 100 atoms (starting temperature 3300 to 3600 K) at 73 to 78 K/ps, with its pressure corrected to DFT's, to 45% of their starting temperature, and then to 300 K in a few ps. VASP, in r²SCAN+rVV10 without spin, then relaxed each glass's atoms and volume at 0 K. Springs kept the hot anions from pairing. So fast a quench leaves more disorder than a real glass has, and the composition may really crystallise or unmix.", "cell": "Number 4 of 6. One cell's values scatter about the glass's.", "atoms_in_the_cell": {"In": 10, "O": 58, "Sn": 9, "Zn": 25}, "structure": {"method": "A learned potential's quench, last relaxed in r²SCAN+rVV10 by our DFT code.", "cubic_cell_side_angstrom": 10.761, "positions_angstrom": {"In": [[7.7, 10.33, 3.32], [0.02, 0.16, 3.46], [3.1, 9.29, 3.5], [1.81, 3.35, 3.46], [0.15, 6.33, 3.88], [3.6, 6.04, 3.44], [9.65, 2.83, 4.67], [10.6, 8.09, 8.89], [3.45, 8.67, 8.59], [4.38, 5.52, 9.04]], "O": [[7.55, 9.44, 5.42], [2.77, 4.81, 1.94], [10.63, 4.2, 3.48], [5.09, 2.76, 2.0], [0.89, 1.76, 4.57], [7.92, 3.42, 3.61], [3.47, 6.83, 7.49], [1.97, 5.23, 4.44], [4.09, 3.7, 7.87], [9.65, 9.29, 2.52], [6.86, 9.62, 9.94], [8.07, 3.85, 8.85], [6.07, 0.68, 4.33], [7.25, 6.36, 5.75], [8.9, 0.86, 4.61], [6.22, 6.2, 8.15], [8.81, 6.23, 3.16], [6.93, 8.81, 2.14], [10.03, 1.58, 2.12], [0.56, 6.84, 1.87], [5.89, 1.41, 9.8], [1.58, 10.02, 2.11], [0.92, 0.46, 10.44], [2.51, 1.46, 7.67], [5.07, 8.27, 4.76], [2.54, 4.72, 10.03], [0.31, 2.88, 9.2], [10.1, 6.11, 8.87], [5.28, 4.43, 10.58], [5.74, 5.75, 2.9], [3.52, 2.63, 4.63], [4.13, 0.07, 2.05], [1.98, 7.79, 4.41], [9.69, 8.99, 10.56], [4.6, 7.41, 9.97], [10.46, 6.82, 5.9], [1.5, 9.1, 7.83], [5.24, 8.88, 7.37], [1.58, 8.0, 10.46], [9.02, 1.5, 10.07], [3.26, 2.1, 10.12], [9.4, 3.64, 6.59], [7.29, 0.63, 1.53], [10.48, 0.88, 7.37], [7.75, 3.88, 0.9], [3.89, 7.79, 2.3], [10.72, 9.75, 5.2], [1.43, 4.44, 7.09], [5.41, 0.81, 7.03], [10.43, 4.27, 0.61], [2.01, 2.29, 1.55], [6.45, 3.69, 5.93], [9.16, 8.83, 7.53], [7.94, 1.07, 7.29], [7.71, 6.58, 0.2], [4.43, 5.6, 5.38], [3.44, 10.49, 5.15], [3.71, 9.95, 10.29]], "Sn": [[0.32, 8.69, 1.18], [9.21, 10.45, 6.32], [2.14, 3.31, 8.53], [3.73, 3.52, 0.74], [5.38, 10.07, 5.7], [10.66, 2.22, 0.38], [9.33, 2.34, 8.2], [2.67, 0.51, 0.67], [5.41, 7.02, 6.44]], "Zn": [[6.61, 7.71, 9.8], [1.23, 5.48, 0.61], [5.68, 10.69, 0.52], [7.35, 4.76, 7.27], [3.4, 8.09, 0.52], [4.56, 1.53, 3.38], [6.87, 2.97, 10.17], [6.66, 0.1, 8.5], [4.47, 1.73, 8.49], [4.53, 3.68, 5.9], [7.1, 2.46, 2.13], [2.51, 5.73, 6.21], [5.82, 7.67, 3.04], [8.44, 10.51, 0.08], [6.79, 1.86, 5.83], [1.16, 0.25, 8.47], [1.1, 8.44, 5.98], [2.41, 1.31, 5.74], [8.64, 7.63, 6.04], [10.45, 5.26, 7.17], [8.96, 5.19, 10.16], [7.11, 5.07, 4.24], [6.45, 5.34, 1.14], [8.38, 7.56, 1.84], [9.15, 4.49, 2.2]]}}, "density": {"method": "The volume that VASP's r²SCAN+rVV10 gave after the learned potential's quench.", "known_error": "It was 4% from the measured density (root mean square) in 45 oxide glasses and dense films.", "g_per_cm3": 6.37}, "thermal_conductivity": {"method": "Calculated by the harmonic theory of Allen and Feldman, in r²SCAN+rVV10 without spin, by our plane-wave PAW DFT code. That relaxed the cell's atoms again at its volume, to 0.003 eV/Å, and found its force constants by perturbation theory, at 500 eV and Γ. They were interpolated to 4×4×4 wavevectors, with the long-ranged forces of the Born charges. A mode's diffusivity sums its couplings to the others by the heat flux, and we gave that sum's delta function a Gaussian's standard deviation of 0.97 meV, which is four spacings of the lower half of the modes. The modes have Bose–Einstein statistics, and the structure is frozen at every temperature. Anharmonicity, the long free paths of sound waves, any electrons' heat and a film's interfaces are left out.", "known_error": "It usually reads low, and it failed its check on films. For about 55 bulk oxide glasses at room temperature, it gave a median 0.8 of the measured value, and 0.65 to 1.1 for eight in ten. About a quarter of those were measured as diffusivities, which we multiplied by our own heat capacities. For 19 oxide and nitride films the median was 0.8 too, but that range was 0.5 to 1.6, and it predicted the changes between one laboratory's films no better than assuming none. In–Zn and In–Ga–Zn oxides read 0.45 to 0.75, and no oxide of Hf or Zr could be checked. Other temperatures are nearly unchecked, and the cold values can be much lower still, as Si₃N₄'s was at 100 K.", "at_300_k_w_per_m_k": 0.834, "along_x_y_and_z_at_300_k_w_per_m_k": [0.764, 0.849, 0.888], "by_temperature_w_per_m_k": {"100 K": 0.486, "150 K": 0.627, "200 K": 0.723, "250 K": 0.789, "300 K": 0.834, "400 K": 0.887, "500 K": 0.916, "600 K": 0.933}}, "dielectric_response": {"method": "Perturbation theory in r²SCAN+rVV10 by our DFT code, on a shifted 2×2×2 mesh, with the ions' part from the harmonic modes at Γ. One soft mode can dominate that part in a cell.", "known_error": "These weren't themselves checked against measurements. In 356 oxide cells both constants were a median 2% above those of a method in VASP, whose static constant erred by about 25% against measured oxides. That one was 1.6 to 1.8 times too high for five of nine films with much La or Zr, and only 0.4 to 0.6 of the four highest measured constants, those of Nb₂O₅, SrTa₂O₆, LaLuO₃ and a bismuth borate.", "electronic_dielectric_constant": 4.42, "static_dielectric_constant": 16.6, "mean_born_charges_e": {"In": 3.27, "O": -2.11, "Sn": 3.91, "Zn": 2.18}}, "run_times": ["r²SCAN+rVV10 relaxation, perturbation theory with a field and Allen–Feldman sums in our DFT code (102 atoms): 714 s on 16 vCPUs (AMD EPYC)."]}